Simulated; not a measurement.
{"formula": "Ba2InUS6", "space_group": "P2_1/c", "property": "refractive index and optical absorption", "method": {"name": "r²SCAN+rVV10 by independent particles, moved to HSE06's gap, without excitons, local fields, phonons or spin–orbit coupling", "program": "dft", "known_error": "We have no test on magnets, and in our tests on 54 other crystals with direct gaps over 1.2 eV, it missed the refractive index measured below the gap by 3% on average."}, "notes": ["Spin–orbit coupling, which is left out, splits a partly filled f shell, and may change the gap and this spectrum markedly.", "The onsets share the error of HSE06's gap. We have no test on such magnets, and in our tests on four magnetic dioxides of actinides HSE06 missed the measured gap by 0.3 eV on average.", "Coordinates of k are in the reciprocal axes of the conventional cell.", "The remaining notes are on the crystal's structure and ground state.", "A partly filled 5f shell has several states in r²SCAN, and a calculation can end in one that is up to 0.1 eV per atom above the lowest, with another gap and another ranking of the magnetic orders.", "The ground state's moments on uranium are the spins alone, without the orbital moments that spin–orbit coupling brings. The real moments on uranium, and their order, may be quite different, or they may vanish.", "r²SCAN puts the filled 5f levels of uranium too high and the empty ones too low, so the real gap may be much wider than r²SCAN's.", "With spin–orbit coupling a gap in r²SCAN+rVV10 is usually too narrow, so it needn't be nearer the real one than the gap without.", "r²SCAN+rVV10 can choose the wrong magnetic order, or give one to a crystal that really has none."], "caution": "Some of these results are doubtful; see the notes after them.", "structure": {"cell": {"a": 7.095, "b": 7.252, "c": 12.356, "beta": 124.79}, "sites": [["Ba", "4e", 0.2339, 0.0569, 0.7482], ["In", "2a", 0, 0, 0], ["U", "2d", 0.5, 0, 0.5], ["S", "4e", 0.1676, 0.2049, 0.4621], ["S", "4e", 0.2585, 0.7056, 0.4622], ["S", "4e", 0.3238, 0.0076, 0.2501]], "relaxed_in": "r²SCAN+rVV10", "starting_structure": "a calculated one from the Alexandria database"}, "values": {"refractive_index_at_long_wavelengths": 2.46, "electronic_permittivity": 6.05, "refractive_index_at_589_nm": 2.63, "refractive_index_at_589_nm_by_polarisation": {"at 17° from c": 2.62, "along b": 2.63, "at 52° from a": 2.64}, "birefringence_at_long_wavelengths": 0.011, "birefringence_at_589_nm": 0.014, "abbe_number": null, "onset_of_direct_absorption_at_1_per_μm_eV": 2.88, "onset_above_band_gap_eV": 0.7, "onset_of_direct_absorption_at_10_per_μm_eV": 3.42, "direct_absorption_at_589_nm_per_μm": 0, "efficiency_of_an_ideal_solar_cell_0.5_μm_thick_by_direct_absorption_percent": 4.7}, "ground_state": {"method": "r²SCAN+rVV10", "program": "dft", "energy_above_hull_meV_per_atom": 0, "magnetic_order": "antiferromagnetic"}, "notes_on_the_results": {"notes": ["Every transition is moved up by 1.21 eV, which makes the least direct gap 2.31 eV, as in HSE06. The band gap in HSE06 is 2.18 eV, and without phonons nothing is absorbed between the two.", "The transition across r²SCAN+rVV10's least direct gap, at the zone-boundary point k = (0, 0.5, 0), is forbidden or nearly so: its Kane energy 2|p|²/m is under 0.01 eV. The first transition at that point whose mean Kane energy is 1 eV or more lies 2.44 eV higher.", "Direct absorption that is under 1 per μm, but can still matter in a thick piece, begins at the least direct gap of 2.31 eV.", "The polarisations' onsets lie close together: their spread, from where one reaches 1 per μm to where all do, is 0.06 eV.", "Up to 9 eV, the mean ε₂, smoothed by 0.1 eV, has peaks of 5.9 at 3.8 eV, 7.8 at 6.2 eV and 6.8 at 7.2 eV.", "The mean index rises by 0.1667 from 656 to 486 nm, for an Abbe number of 9.8, which doesn't count, since the crystal absorbs at or near those wavelengths.", "Sunlight (AM1.5G) offers 11.0 mA/cm² above the band gap of 2.18 eV, of which a film 500 nm thick on a mirror, with no reflection at its front, absorbs 2.8 by direct transitions. With only the radiative loss of a perfect absorber with that gap, a film's efficiency would be 4.7%. That is as uncertain as the absorption near the edge.", "The shift exceeds the gap that it corrects, so the strength of the absorption near the edge is uncertain. Where that absorption is strong, the index is uncertain too, even at long wavelengths. In a magnet one shift for all transitions is crude, and those within an ion's own shell, which colour many such crystals, are missing. With uranium, spin–orbit coupling could lower the edge by anything from almost nothing to about 1.2 eV, and no value from this spectrum is corrected for that. If p, d or f levels of uranium form a band edge, spin–orbit coupling mixes them, which can brighten a weak or forbidden transition, though not one that parity forbids. r²SCAN+rVV10 misplaces the f levels of uranium, so the transitions from or to them are unreliable."]}, "run_times": {"this_property": ["HSE06 single point with band energies (20 atoms, 18 k-points, bands at 6 k-points, spin-polarised): 21 min on 16 vCPUs (Intel Xeon).", "HSE06 single point with band energies (20 atoms, 18 k-points, bands at 6 k-points, spin-polarised): 8.2 min on 32 vCPUs (Intel Xeon).", "PBEsol+U single point, 2 runs (20 atoms, 4 k-points, spin-polarised): 40 to 41 s each on 4 vCPUs (Intel Xeon).", "PBEsol+U search for the lowest filling of the orbitals (20 atoms, 4 k-points, spin-polarised, light settings): 44 s on 4 vCPUs (Intel Xeon).", "r²SCAN+rVV10 single point with independent-particle optics, 2 runs (20 atoms, 72 k-points, spin-polarised): 3.6 min (1 k-point for the optics, 75 empty bands) and 81 min (138 empty bands, k·p interpolation between the k-points) on 16 vCPUs (Intel Xeon).", "Together these used 33 vCPU-hours."]}}